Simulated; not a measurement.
{"formula": "LiGdYbS3", "space_group": "C2/m", "property": "Mössbauer parameters", "of": {"nucleus": "155Gd"}, "method": {"name": "r²SCAN", "program": "dft", "known_error": "In our tests its isomer shifts missed 17 measured ones by 0.02 mm/s on average, of a range of 0.7."}, "notes": ["The parameters are for atoms at rest. Velocities are for the γ ray of 86.5 keV. The coupling is eQVzz, for the ground level's tabulated quadrupole moment Q of +1270 mb (Stone, IAEA, INDC(NDS)-0833, 2021).", "The isomer shift is against a source in SmPd₃, from the density at the nucleus by a straight line that is fitted to the measured shifts of 17 sites. Thirteen of those sites are in closely related silicides, and none is in an oxide. In our tests on three metals, Vzz was 0.4 to 1.6 times the measured one.", "Spin–orbit coupling is left out, which can move the gradients at and beside Gd and Yb. In our tests it moved some heavy elements' by next to nothing, and Bi's in Bi₂Se₃ by over half.", "The gradients are those of the magnetic state, whose order, uneven filling of the orbitals or slight distortion can give a site a gradient or an asymmetry that the structure's symmetry forbids.", "A range runs over a site's atoms, which the magnetic state makes differ.", "The remaining notes are on the crystal's structure and ground state.", "r²SCAN binds trivalent Yb too weakly, by about 0.6 eV for each Yb atom beyond its usual error, and divalent YbCl₂ by 0.4, in our tests against measurement.", "r²SCAN can choose the wrong magnetic order in a metal."], "caution": "The crystal's structure or ground state is in some doubt; see the notes after the results.", "values": {"sites": {"Gd": {"isomer_shift_mm_per_s": 0.51, "quadrupole_coupling_mm_per_s": -0.59, "Vzz_1e21_V_per_m2": -1.33, "asymmetry": {"from": 0.67, "to": 0.71}}}}, "structure": {"cell": {"a": 16.822, "b": 3.837, "c": 8.022, "beta": 104.11}, "sites": [["Li", "4i", -0.0032, 0, 0.6978], ["Gd", "4i", 0.3334, 0, 0.4038], ["Yb", "4i", 0.3673, 0, 0.9332], ["S", "2a", 0, 0, 0], ["S", "2d", 0, 0.5, 0.5], ["S", "4i", 0.1651, 0, 0.344], ["S", "4i", 0.177, 0, 0.8406]], "relaxed_in": "r²SCAN", "starting_structure": "a calculated one from the Open Quantum Materials Database"}, "ground_state": {"method": "r²SCAN", "program": "dft", "energy_above_hull_meV_per_atom": 41, "magnetic_order": "antiferromagnetic", "kind_of_order_is_decided_in_this_method": false}, "notes_on_the_results": {"notes": ["No hyperfine field is given, since in our tests at Eu and Gd its contact part was 3 to 8 times the whole measured field.", "The remaining notes are on the crystal's structure and ground state.", "The magnetic order is undecided, since the lowest states are too close to rank with confidence.", "r²SCAN puts ytterbium's filled 4f states too high, which often closes a gap. In that functional the crystal's electrons nearly fill whole bands, so the real one may well be a semiconductor.", "Spin–orbit coupling takes the ground state's density of states at the Fermi level from 0.39 to 1.88 per eV per atom. So large a change may come from a sharp peak, and is then unreliable."]}, "run_times": {"this_property": ["r²SCAN single point with electric field gradients, 2 runs (12 atoms, spin-polarised): 6.0 min (405 k-points) and 12 min (864 k-points) on 16 vCPUs (Intel Xeon)."]}}